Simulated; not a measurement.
{"material": "GaN with Sr on 12.5% of the cation sites and Ti on 12.5% of the cation sites, stress-free", "series": ["GaN with 6 X on cation sites and 6 Ti on cation sites, in a cell of 48 formula units, stress-free: the element X changes", "GaN with n Sr on cation sites and n Ti on cation sites, in a cell of 48 formula units, stress-free: the number n changes", "GaN with 6 Sr on cation sites and 6 X on cation sites, in a cell of 48 formula units, stress-free: the element X changes"], "method": "Plane-wave PAW DFT in our DFT code, with static nuclei, in a neutral periodic cell of 48 formula units, Ga36Sr6Ti6N48. Structures were searched with the learned potential PET-MAD, which also proposed the steps, and relaxed on r²SCAN+rVV10's forces at the k-point (¼, ¼, ¼). Values in r²SCAN, PBEsol and LDA are each relaxed again in that functional, on its own lattice, and HSE06's are single points on the r²SCAN+rVV10 structures. Energies, gaps and charges are taken on four k-points that include Γ, after a search for lower electronic states, which also tries spin in the main method, and in the others if the gap is narrow. A gap is between the last filled and the first empty level there, a defect's included. The smooth cutoff is centred at 570 eV, or 510 eV in HSE06. The cell's size and c/a are free, and it keeps its hexagonal or cubic shape. The cations are in one fixed quasi-random arrangement. Coordinations are Hoppe's effective ones, with their weighted bond lengths. The layered structure is the wurtzite's own cell, relaxed with each column's mean buckling held at zero, so it needn't be a minimum. Rock salt and zinc blende have a quasi-random arrangement of their own. Two cells' levels are lined up by the mean electrostatic potential at their N atoms. There is no vibrational, surface or interface energy.", "known_errors": ["The checks against measurements give mean differences, for r²SCAN+rVV10 unless another method is named. Our marks were set beforehand. A value's is in brackets, and changes between compositions or stresses have to be within 50% of their size, with 80% going the right way.", "The lattice constant a, against AlScN and GaScN films: 0.8% off on 13 values (mark 1%); the changes are 31% off; 9 of 9 go the right way. This met our marks.", "The ratio c/a, against AlScN, AlBN, GaScN and ZnMgO films: 0.9% off on 20 values (mark 1.5%); the changes are 33% off; 12 of 12 go the right way. This met our marks.", "The HSE06 gap, against AlScN, AlBN, AlYN and ZnMgO films: 12% off on 13 values (mark 10%); the changes are 39% off; 7 of 8 go the right way. This missed our marks.", "The dopant's share past which rock salt is lower than wurtzite, against where it first appears in films: 33% off on 4 values (mark 25%). This missed our marks. It's 49% against 35 to 40% in AlScN, 37% against 58% in ZnMgO, and 19% against 30% in AlCrN.", "Other dopants weren't checked, nor the effects of vacancies or strain.", "VASP's r²SCAN+rVV10 differs by 1% on 7 energies (of 339 meV per formula unit on average).", "In undoped crystals, on 33 energies (of 350 meV per formula unit on average), the differences from the RPA are 3% for r²SCAN+rVV10, 5% for r²SCAN, 9% for PBEsol, 6% for LDA and 4% for HSE06.", "A doped cell's stress-free phases are searched twice, the second time harder. So a lower form may remain.", "Another quasi-random arrangement of the dopants changed 36 energies between phases by 5% on average, and 27 meV per formula unit at most."], "energy_over_the_wurtzite_phase_meV_per_formula_unit": {"layered hexagonal (held flat)": {"r²SCAN+rVV10": 352.1, "r²SCAN": 359.4, "PBEsol": 325.4, "LDA": 334.1, "HSE06": 359.5, "methods_agree_on_the_sign": "yes"}, "zinc blende": {"r²SCAN+rVV10": 24.3, "r²SCAN": 24.9, "PBEsol": 20.4, "LDA": 20.0, "HSE06": 28.6, "methods_agree_on_the_sign": "yes"}}, "lowest_of_these": {"r²SCAN+rVV10": "wurtzite", "r²SCAN": "wurtzite", "PBEsol": "wurtzite", "LDA": "wurtzite", "HSE06": "wurtzite"}, "changes": {"from": "GaN, stress-free", "the layered hexagonal (held flat) phase's energy over the wurtzite phase's, in meV per formula unit": {"r²SCAN+rVV10": -138.1, "r²SCAN": -136.0, "PBEsol": -142.7, "LDA": -152.9, "HSE06": -130.2, "methods_agree_on_the_sign": "yes"}, "the zinc blende phase's energy over the wurtzite phase's, in meV per formula unit": {"r²SCAN+rVV10": 10.6, "r²SCAN": 10.9, "PBEsol": 8.8, "LDA": 9.2, "HSE06": 9.7, "methods_agree_on_the_sign": "yes"}, "the wurtzite phase's gap, in eV": {"r²SCAN+rVV10": -0.98, "r²SCAN": -0.96, "PBEsol": -0.78, "LDA": -0.99, "HSE06": -0.99, "methods_agree_on_the_sign": "yes"}, "the wurtzite phase's last filled and first empty levels, in eV": {"HSE06": [0.57, -0.42]}}, "phases": {"wurtzite": {"search": "PET-MAD relaxed 51 starts, of which 51 kept this phase, and r²SCAN+rVV10 refined 2.", "r²SCAN+rVV10": {"a_A": 3.295, "c_A": 5.273, "c_over_a": 1.601, "mean_u": 0.3812, "least_and_most_buckling_of_a_column_A": [0.2, 0.78], "volume_per_cation_site_A3": 24.79, "by_element": {"Ga": {"coordination": 3.9, "bond_A": 1.956, "bader_charge_e": 1.64}, "Ti": {"coordination": 3.9, "bond_A": 1.938, "bader_charge_e": 2.03}, "Sr": {"coordination": 4.1, "bond_A": 2.398, "bader_charge_e": 1.44}, "N": {"coordination": 3.5, "bond_A": 1.957, "bader_charge_e": -1.66}}}, "r²SCAN": {"a_A": 3.303, "c_A": 5.287}, "PBEsol": {"a_A": 3.297, "c_A": 5.276}, "LDA": {"a_A": 3.266, "c_A": 5.227}, "gap_eV": {"r²SCAN+rVV10": 1.39, "r²SCAN": 1.4, "PBEsol": 1.11, "LDA": 1.14, "HSE06": 2.27}}, "layered hexagonal (held flat)": {"r²SCAN+rVV10": {"a_A": 3.442, "c_A": 4.72, "c_over_a": 1.371, "mean_u": 0.5, "least_and_most_buckling_of_a_column_A": [0.0, 0.0], "volume_per_cation_site_A3": 24.21, "by_element": {"Ga": {"coordination": 3.6, "bond_A": 1.964, "bader_charge_e": 1.65}, "Ti": {"coordination": 4.2, "bond_A": 1.984, "bader_charge_e": 2.06}, "Sr": {"coordination": 4.7, "bond_A": 2.393, "bader_charge_e": 1.42}, "N": {"coordination": 3.4, "bond_A": 1.973, "bader_charge_e": -1.68}}}, "r²SCAN": {"a_A": 3.444, "c_A": 4.766}, "PBEsol": {"a_A": 3.446, "c_A": 4.717}, "LDA": {"a_A": 3.417, "c_A": 4.658}, "gap_eV": {"r²SCAN+rVV10": 1.43, "r²SCAN": 1.45, "PBEsol": 1.01, "LDA": 1.14, "HSE06": 2.25}, "last_filled_and_first_empty_levels'_shifts_from_the_wurtzite_phase_eV": {"HSE06": [-0.09, -0.11]}}, "rock salt": {"search": "PET-MAD relaxed 27 starts, of which 0 kept this phase, and r²SCAN+rVV10 refined 2.", "not_found": "In r²SCAN+rVV10 it distorted past our own limit of 0.40 Å rms. It ended 0.60 Å rms from that lattice's sites. That end lies at +479.8 meV per formula unit from the wurtzite phase."}, "zinc blende": {"search": "PET-MAD relaxed 51 starts, of which 51 kept this phase, and r²SCAN+rVV10 refined 2.", "r²SCAN+rVV10": {"a_A": 4.627, "volume_per_cation_site_A3": 24.76, "by_element": {"Ga": {"coordination": 3.9, "bond_A": 1.962, "bader_charge_e": 1.62}, "Ti": {"coordination": 3.9, "bond_A": 1.925, "bader_charge_e": 2.01}, "Sr": {"coordination": 4.0, "bond_A": 2.384, "bader_charge_e": 1.44}, "N": {"coordination": 3.6, "bond_A": 1.96, "bader_charge_e": -1.65}}}, "r²SCAN": {"a_A": 4.638}, "PBEsol": {"a_A": 4.629}, "LDA": {"a_A": 4.586}, "gap_eV": {"r²SCAN+rVV10": 1.45, "r²SCAN": 1.45, "PBEsol": 1.06, "LDA": 1.2, "HSE06": 2.32}, "last_filled_and_first_empty_levels'_shifts_from_the_wurtzite_phase_eV": {"HSE06": [-0.12, -0.07]}}}, "r²SCAN+rVV10_structure_of_the_wurtzite_phase": {"cell_A": [[9.884, 0.0, 0.0], [0.0, 11.413, 0.0], [0.0, 0.0, 10.547]], "fractional_positions": {"Ga": "0.9969 0.9938 0.9982; 0.1615 0.2578 0.0030; 0.0000 0.1637 0.2492; 0.1572 0.4114 0.2537; 0.9967 0.9992 0.5018; 0.1550 0.2613 0.4977; 0.9932 0.1698 0.7465; 0.1532 0.4202 0.7419; 0.9998 0.4982 0.9961; 0.9926 0.6648 0.2565; 0.1600 0.9215 0.2583; 0.9937 0.5022 0.5046; 0.1506 0.7497 0.4971; 0.9911 0.6662 0.7460; 0.1536 0.9058 0.7475; 0.3309 0.1754 0.2556; 0.5045 0.4147 0.2581; 0.5075 0.2557 0.4924; 0.3249 0.4945 0.0217; 0.5120 0.7334 0.0074; 0.5094 0.9223 0.2626; 0.5143 0.7460 0.4932; 0.5122 0.8970 0.7440; 0.8358 0.2540 0.9935; 0.6714 0.1621 0.2569; 0.6745 0.9973 0.5051; 0.8353 0.2447 0.5004; 0.6706 0.1706 0.7385; 0.8380 0.4154 0.7463; 0.6776 0.4985 0.0038; 0.8365 0.7477 0.9941; 0.8343 0.9210 0.2573; 0.6777 0.5010 0.4997; 0.8371 0.7537 0.5026; 0.6821 0.6660 0.7445; 0.8420 0.9146 0.7465", "Ti": "0.1523 0.7416 0.0147; 0.5055 0.2686 0.0153; 0.3313 0.6672 0.2373; 0.3239 0.4995 0.4817; 0.8378 0.4123 0.2492; 0.6746 0.6670 0.2494", "Sr": "0.3344 0.9947 0.9943; 0.3354 0.0048 0.4945; 0.3231 0.1608 0.7447; 0.4986 0.4202 0.7503; 0.3324 0.6858 0.7653; 0.6671 0.0060 0.9810", "N": "0.9983 0.0012 0.1859; 0.1592 0.2516 0.1891; 0.9988 0.1645 0.4348; 0.1491 0.4242 0.4335; 0.0016 0.0065 0.6886; 0.1302 0.2673 0.6770; 0.0010 0.1643 0.9382; 0.1655 0.4217 0.9387; 0.9966 0.4995 0.1876; 0.1572 0.7494 0.2004; 0.9903 0.6607 0.4376; 0.1345 0.9030 0.4326; 0.9941 0.5042 0.6897; 0.1312 0.7545 0.6749; 0.9979 0.6580 0.9394; 0.1394 0.8864 0.9397; 0.3347 0.0021 0.2301; 0.5084 0.2510 0.2031; 0.3283 0.2134 0.4323; 0.5105 0.4276 0.4422; 0.3323 0.9544 0.7200; 0.5203 0.2355 0.6645; 0.3426 0.2099 0.9666; 0.4996 0.4330 0.9850; 0.3289 0.4951 0.2130; 0.5075 0.7453 0.1992; 0.3304 0.6713 0.4255; 0.5337 0.9006 0.4376; 0.2981 0.4962 0.6492; 0.5357 0.7436 0.6685; 0.3247 0.6630 0.0055; 0.5056 0.8695 0.9214; 0.6713 0.0009 0.2075; 0.8347 0.2514 0.1867; 0.6729 0.1647 0.4388; 0.8368 0.4109 0.4307; 0.6752 0.9992 0.6963; 0.8340 0.2521 0.6855; 0.6613 0.2117 0.9234; 0.8392 0.4172 0.9389; 0.6767 0.4999 0.1970; 0.8339 0.7514 0.1886; 0.6809 0.6620 0.4270; 0.8363 0.9163 0.4434; 0.7000 0.5113 0.6770; 0.8364 0.7535 0.6870; 0.6768 0.6557 0.9409; 0.8578 0.8999 0.9275"}}, "notes_on_the_results": {"doubts": ["In the r²SCAN+rVV10 relaxation's own k-point and electronic state, the zinc blende phase lies at 22.0 meV per formula unit, and not 24.3."]}, "run_times": ["one phase's search with PET-MAD, and its r²SCAN+rVV10 relaxations in our DFT code, 6 runs (96 atoms): 157 to 453 s each on 8 vCPUs (AMD EPYC, Intel Xeon).", "one route's r²SCAN+rVV10 relaxations and elastic bands in our DFT code, with starts and steps from PET-MAD (96 atoms): 761 s on 8 vCPUs (Intel Xeon).", "r²SCAN+rVV10 single points in our DFT code, with a search for lower electronic states and Bader charges (96 atoms): 874 s on 8 vCPUs (Intel Xeon).", "the phases, bands and saddle relaxed again in r²SCAN, in our DFT code, with steps from PET-MAD (96 atoms): 843 s on 8 vCPUs (Intel Xeon).", "r²SCAN single points in our DFT code, with a search for lower electronic states (96 atoms): 542 s on 8 vCPUs (Intel Xeon).", "the phases, bands and saddle relaxed again in PBEsol, in our DFT code, with steps from PET-MAD (96 atoms): 757 s on 8 vCPUs (Intel Xeon).", "PBEsol single points in our DFT code, with a search for lower electronic states (96 atoms): 142 s on 8 vCPUs (Intel Xeon).", "the phases, bands and saddle relaxed again in LDA, in our DFT code, with steps from PET-MAD (96 atoms): 469 s on 8 vCPUs (Intel Xeon).", "LDA single points in our DFT code, with a search for lower electronic states (96 atoms): 85 s on 8 vCPUs (AMD EPYC).", "HSE06 single points in our DFT code, with a search for lower electronic states (96 atoms): 44 s on one H100."]}